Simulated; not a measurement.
{"formula": "KNb5O13", "space_group": "Pbcm", "property": "relaxed structure and formation energy", "method": {"name": "r²SCAN", "program": "dft", "known_error": "On oxides and halides in our tests, it missed measured formation enthalpies by 0.07 eV per atom and volumes by 1% on average. Its competing phases and elements may have used any of our builds. Put on one zero, their energies agreed within 0.13 meV per atom in nine of ten, but about one magnetic run in fifty ended in another state."}, "notes": ["A learned potential took the relaxation's first steps, and DFT finished it. No distortion of lower symmetry was looked for, except any that an order of spins or orbitals brings, so the crystal may be unstable against one.", "The hull is built from a list of measured and predicted phases of these elements, in the same method. Most of those were relaxed by a learned potential and then loosely by DFT, which in a few left the potential's cell as it was.", "In our tests the cohesive energies of 22 transition metals missed by 0.4 eV per atom on average, and a compound carries its elements' errors in proportion.", "A label such as Nb1 counts that element's sites, in the structure's order.", "The formation energy is relative to bcc K, bcc Nb and O₂ molecules.", "Our list of phases has no other structure of this formula, so none was compared.", "The gap in r²SCAN is typically 20 to 30% too narrow, by our tests."], "structure": {"cell": {"a": 5.693, "b": 10.778, "c": 16.814}, "sites": [["K", "4d", 0.2106, 0.1744, 0.25], ["Nb", "4c", 0.324, 0.25, 0], ["Nb", "8e", 0.1671, 0.5653, 0.0766], ["Nb", "8e", 0.3411, 0.6325, 0.6369], ["O", "4d", 0.368, 0.8455, 0.25], ["O", "8e", 0.091, 0.5168, 0.6363], ["O", "8e", 0.1284, 0.7181, 0.1268], ["O", "8e", 0.1286, 0.107, 0.504], ["O", "8e", 0.3571, 0.6232, 0.5125], ["O", "8e", 0.406, 0.2474, 0.11], ["O", "8e", 0.4076, 0.0047, 0.6364]], "relaxed_in": "r²SCAN", "before_relaxation": {"source": "a measured one from the Crystallography Open Database", "space_group": "Pbcm", "cell": {"a": 5.672, "b": 10.737, "c": 16.742}, "sites": [["K", "4d", 0.2129, 0.1732, 0.25], ["Nb", "4c", 0.3276, 0.25, 0], ["Nb", "8e", 0.1675, 0.5619, 0.0767], ["Nb", "8e", 0.3374, 0.6352, 0.6368], ["O", "4d", 0.3683, 0.8433, 0.25], ["O", "8e", 0.0915, 0.5171, 0.6382], ["O", "8e", 0.1265, 0.7179, 0.126], ["O", "8e", 0.1293, 0.1059, 0.5043], ["O", "8e", 0.3612, 0.6239, 0.5126], ["O", "8e", 0.4031, 0.2468, 0.1112], ["O", "8e", 0.408, 0.0042, 0.6369]]}}, "values": {"formation_energy_eV_per_atom": -2.877, "energy_above_hull_meV_per_atom": 0, "cohesive_energy_eV_per_atom": 6.56, "band_gap_eV": 2.98, "gap_is_direct": false, "least_direct_gap_eV": 3.03, "density_g_per_cm3": 4.58, "volume_Å3_per_atom": 13.57, "magnetic_order": "none", "dimensions_of_bonding": 3, "is_polar": false, "nearest_neighbours_Å": {"Nb–O": 1.86, "K–O": 2.72}, "neighbours": {"K": "9 O (7 at 2.72 to 3.03 and 2 at 3.48 Å) [1 more O at 3.66 Å]", "Nb1": "6 O (2 at 1.90, 2 at 1.91 and 2 at 2.28 Å) [NbO₆ octahedron, uneven bonds, angles 74 to 108°]", "Nb2": "6 O at 1.86 to 2.23 Å [NbO₆ octahedron, uneven bonds, angles 76 to 102°]", "Nb3": "6 O at 1.89 to 2.10 Å [NbO₆ octahedron, uneven bonds, angles 77 to 98°]", "O1 and O2": "2 Nb at 1.89 to 1.99 Å (148 to 163° apart) and 1 K at 2.89 to 3.03 Å", "O3 and O6": "2 Nb at 1.86 to 2.02 Å (113 to 132° apart) and 1 K at 2.72 to 2.87 Å", "O4": "3 Nb (1 at 1.90, 1 at 2.21 and 1 at 2.23 Å)", "O5": "3 Nb (1 at 1.95, 1 at 2.10 and 1 at 2.28 Å)", "O7": "2 Nb at 1.86 and 1.99 Å (145° apart) and 1 K at 3.48 Å"}, "shortest_distances_of_other_pairs_Å": {"Nb–Nb": 3.25, "K–Nb": 3.8}, "lowest_mixture_of_other_formulas": [{"formula": "KNb3O8", "space_group": "Cmcm", "share_of_atoms": 0.632, "formation_energy_eV_per_atom": -2.852, "structure_is_from": "the Materials Project"}, {"formula": "Nb2O5", "space_group": "C2/c", "share_of_atoms": 0.368, "formation_energy_eV_per_atom": -2.889, "structure_is_from": "the Materials Project"}], "energy_above_that_mixture_meV_per_atom": -11}, "measured": ["Measured at 150 K: a = 5.672 Å, b = 10.737 Å and c = 16.742 Å (Kwak et al., Acta Crystallographica E, 2005; COD 9007991). The relaxed volume is 1.2% larger. In the measured cell, the relaxed fractional coordinates put every atom within 0.04 Å of its measured place.", "Measured: volume 13.42 Å³/atom (150 K, diffraction)."], "notes_on_the_results": {"notes": ["Through its 6 O, Nb1 shares edges with 2 Nb, and corners with 6 Nb (Nb–O–Nb 124 to 129°). Through its 6 O, Nb2 shares an edge with 1 Nb, and corners with 7 Nb (Nb–O–Nb 124 to 148°). Through its 6 O, Nb3 shares an edge with 1 Nb, and corners with 5 Nb (Nb–O–Nb 132 to 163°). That count leaves out K.", "The relaxed crystal is itself among the listed phases, one from the Materials Project, and the Materials Project or the COD lists a sample in its space group.", "No moments survive from a start with parallel spins.", "The band gap is indirect, from Γ to a point near k = (0, 0.42, 0). At their nearest, the two edges' k-points lie 0.24 Å⁻¹ apart. The least direct gap lies at a point near k = (0, 0.26, 0). Here k is in the reciprocal axes of the conventional cell."]}, "run_times": {"relaxation_and_ground_state": ["The learned potential PET-MAD, first guess at the structure, which DFT may not use (76 atoms): 14 s on 4 vCPUs (AMD EPYC).", "r²SCAN single point, 2 runs (76 atoms): 26 s (12 k-points, spin-polarised) and 42 s (48 k-points) on 16 vCPUs (Intel Xeon).", "r²SCAN relaxation (76 atoms, 12 k-points, 6 steps): 22 s on 16 vCPUs (AMD EPYC).", "r²SCAN single point with band energies, 3 runs (76 atoms, 12 k-points): from 17 s (bands at 7 k-points) to 64 s (bands at 40 k-points) on 16 vCPUs, summing to 1.8 min.", "Together these used 53 vCPU-minutes."]}}